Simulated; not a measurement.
{"formula": "MgCN2", "space_group": "I-42d", "property": "lattice thermal conductivity", "of": {"temperature_K": 300}, "method": {"name": "the phonons' Boltzmann equation with three-phonon, four-phonon and isotope scattering, and wave-like tunnelling between branches, on forces from r²SCAN", "program": "The DFT code, and phono3py 4.13, with our own scripts for the force constants, the four-phonon rates and the isotopes' scattering", "known_error": "In our test of r²SCAN near 300 K on 44 crystals that are bonded in three dimensions, it lay typically 13% above single crystals' measured values and 50% above polycrystals', and one in ten was off by a factor of 2. Our first tests had four-phonon rates from the quartic constants alone. With this record's method, on r²SCAN's or r²SCAN+rVV10's forces from the DFT code, 68 crystals' conductivities near 300 K lay a median of 12% above their measured values, and missed them by a factor of 1.3 on average. Most of those have no molecular ion."}, "notes": ["The crystal is taken as perfectly ordered, and any mixing of its elements on one kind of site, as in a solid solution, would usually lower the conductivity, and greatly if their masses differ widely.", "The conductivity is a mean over directions, for the perfect lattice as it is at 0 K, whether or not that survives to this temperature.", "The force constants were fitted to the forces in 86 randomly displaced supercells, with Born charges found by perturbation theory with r²SCAN.", "The strongest bonds set the cubic forces' share, which says little of a loosely held atom.", "The carriers' medians are weighted by the heat that each mode carries, and that of the free path needn't be the product of the other two. These medians follow whichever modes still carry the heat, so more scattering can raise them.", "Branches are counted from the lowest at each wavevector.", "The phonons' mesh has 450 wavevectors, and a listed mode's share of the heat is that of all its equivalent wavevectors together. The modes nearest Γ also stand for the longer waves that the mesh misses, so their shares, and those of the lowest frequencies, depend on the mesh.", "Tunnelling between branches is in the conductivity, and is left out of the shares of the heat and of the medians.", "Wavevectors q are in the reciprocal axes of the conventional cell.", "The remaining notes are on the crystal's structure and ground state.", "The gap in r²SCAN is typically 20 to 30% too narrow, by our tests."], "structure": {"cell": {"a": 8.897, "c": 5.576}, "sites": [["Mg", "8d", 0.0502, 0.25, 0.125], ["C", "8d", 0.5662, 0.25, 0.125], ["N", "16e", 0.0687, 0.6939, 0.4248]], "relaxed_in": "r²SCAN", "starting_structure": "a guess, made by putting other elements into another crystal's structure, and relaxing or resizing it with learned potentials"}, "values": {"conductivity_W_per_m_K": 5.8, "conductivity_by_axis_W_per_m_K": {"a": 4.5, "b": 4.5, "c": 8.4}, "isotopically_pure_conductivity_W_per_m_K": null, "conductivity_in_100_nm_grains_W_per_m_K": 4.5, "conductivity_by_axis_within_one_100_nm_grain_W_per_m_K": {"a": 3.4, "b": 3.4, "c": 6.7}, "frequency_below_which_heat_is_carried_in_100_nm_grains_cm-1": {"50%": 97, "90%": 277}, "percent_of_heat_by_the_lowest_three_branches_in_100_nm_grains": 48, "lattice_thermal_diffusivity_mm2_per_s": 3.0, "isochoric_heat_capacity_MJ_per_m3_K": 1.91, "heat_carriers": {"median_free_path_nm": null, "median_speed_km_per_s": 2.6, "median_lifetime_ps": null, "percent_of_heat_capacity_that_carries_half_the_heat": null}, "frequency_below_which_heat_is_carried_cm-1": {"50%": 78, "90%": 248}, "percent_of_heat_by_frequency_cm-1": {"0 to 50": 29, "50 to 100": 32, "100 to 150": 13, "150 to 200": 9, "200 to 250": 6, "250 to 300": 4, "300 to 350": 3, "over 350": 4}, "percent_of_heat_by_branch": {"1": 20, "2": 24, "3": 14, "4": 4, "5": 3, "6": 2, "7 to 48": 32}, "modes_that_carry_the_most_heat": [{"branch": 3, "at": "q = (1/5, 0, 1/9)", "equivalent_wavevectors": 8, "frequency_cm-1": 79, "speed_km_per_s": 7.6, "lifetime_ps": null, "percent_of_heat": null}, {"branch": 3, "at": "q = (1/5, 0, 0)", "equivalent_wavevectors": 4, "frequency_cm-1": 42, "speed_km_per_s": 5.5, "lifetime_ps": null, "percent_of_heat": null}, {"branch": 2, "at": "q = (1/5, 0, 0)", "equivalent_wavevectors": 4, "frequency_cm-1": 24, "speed_km_per_s": 3.1, "lifetime_ps": null, "percent_of_heat": null}, {"branch": 2, "at": "q = (1/5, 0, 1/9)", "equivalent_wavevectors": 8, "frequency_cm-1": 30, "speed_km_per_s": 3.0, "lifetime_ps": null, "percent_of_heat": null}, {"branch": 1, "at": "q = (1/5, 1/5, 1/9)", "equivalent_wavevectors": 8, "frequency_cm-1": 34, "speed_km_per_s": 2.8, "lifetime_ps": null, "percent_of_heat": null}, {"branch": 3, "at": "q = (0, 0, 1/9)", "equivalent_wavevectors": 2, "frequency_cm-1": 68, "speed_km_per_s": 8.9, "lifetime_ps": null, "percent_of_heat": null}, {"branch": 1, "at": "q = (0, 0, 1/9)", "equivalent_wavevectors": 2, "frequency_cm-1": 21, "speed_km_per_s": 3.2, "lifetime_ps": null, "percent_of_heat": null}, {"branch": 2, "at": "q = (0, 0, 1/9)", "equivalent_wavevectors": 2, "frequency_cm-1": 21, "speed_km_per_s": 3.2, "lifetime_ps": null, "percent_of_heat": null}], "heat_capacity_weighted_anharmonic_linewidth_percent_of_frequency": 1.5, "cubic_forces_at_classical_thermal_displacements_percent_of_harmonic": 16, "four_phonon_percent_of_heat_carrying_phonons_scattering": 6, "tunnelling_percent_of_conductivity": 9}, "ground_state": {"method": "r²SCAN", "program": "dft", "energy_above_hull_meV_per_atom": 94, "magnetic_order": "none"}, "notes_on_the_results": {"notes": ["The isotopes' scattering is by Tamura's formula, with each atom's density of modes from our own sum over 20,833 wavevectors, in place of phono3py's widths.", "The four-phonon rates are our own sum of the golden rule. Beside the quartic constants, their amplitude has the cubic ones in second order, which cancel much of the quartic term where stiff bonds swing.", "Resonances, which the three-phonon rates already count, are subtracted from the four-phonon ones, and a rate that then falls below zero is set to zero.", "The isotopically pure conductivity isn't given, since it's sensitive to the four-phonon rates. A mode whose rate is set to zero may be left with hardly any scattering but the isotopes'.", "In a piezoelectric crystal single modes' lifetimes are sensitive to the dynamical quadrupoles, which are left out. So the listed modes have no lifetimes or shares of the heat, and only the speed is given for the carriers.", "The conductivity would be 6% higher without four-phonon scattering, and 2% lower in the relaxation-time approximation.", "Our own correction for the longest sound waves, which phono3py's mesh samples poorly, gives 10% of the conductivity.", "The grains' walls are taken to scatter every phonon. The conductivity in grains includes 0.50 W/(m K) of tunnelling, which was calculated again with the walls' scattering added to the modes' widths. The values by axis within one grain include tunnelling.", "Tunnelling isn't calculated again for the mean value without four-phonon scattering, but is held at 0.50 W/(m K).", "By the fitted force constants, the lowest optical mode at Γ is 84 cm⁻¹, moving the atoms mostly perpendicular to c, with 53% of its kinetic energy on Mg, 35% on N and 12% on C; and the lowest mode of the waves that double the cell, at q = (1/2, 1/2, 0), is 63 cm⁻¹, moving the atoms mostly perpendicular to c, with 43% of its kinetic energy on Mg, 41% on N and 16% on C. A mode can be low because its atoms are heavy, so these shares needn't show which atom is held most loosely.", "A separate calculation of its harmonic spectrum, by frozen waves, found no imaginary mode at its own wavevectors.", "The remaining notes are on the crystal's structure and ground state.", "The crystal lies 94 meV per atom above another structure of this formula, one from the Materials Project in space group R-3m."]}, "run_times": {"this_property": ["Drawing of randomly displaced supercells: 1 s on 4 vCPUs (AMD EPYC).", "r²SCAN single point, 34 runs: from 13 s (64 atoms, 4 k-points) to 25 s (48 atoms, 2×2×2 k-mesh) on 4 vCPUs (Intel Xeon), summing to 10 min.", "r²SCAN single point, 56 runs: from 5 s (64 atoms, 2×2×2 k-mesh) to 21 s (80 atoms, 2×2×2 k-mesh) on 16 vCPUs (Intel Xeon), summing to 8.5 min.", "r²SCAN DFPT permittivity and Born charges with their ground state (16 atoms, 45 k-points, further k-points of its own for the field's response): 5 s on 16 vCPUs (Intel Xeon).", "phono3py and our own script, phonon Boltzmann transport with three-phonon scattering and randomly sampled four-phonon processes, after a fit of force constants to given forces (16 atoms, 450 three-phonon q-points): 32 min on 16 vCPUs (AMD EPYC).", "Together these used 11 vCPU-hours."]}}